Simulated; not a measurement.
{"formula": "Sr3BiFe2O9", "space_group": "P-3m1", "property": "orbital make-up of the electronic states", "method": {"name": "r²SCAN+U (U = 2.5 eV on Fe), with Löwdin's projections of the states", "program": "our DFT code", "known_error": "In our tests on eleven compounds of Cr to Ni, VASP's U, which acts on other orbitals than our DFT code's, gave the d states 1 to 9 points more of the valence edge, in one made the lowest empty state another band's, and moved the d states' centre up by up to 0.4 eV and the anion's p down by up to 0.6 in the five where those were compared, while another choice of orbitals often changes a share by 10 to 60% of itself."}, "notes": ["Our DFT code projects the states on free atoms' orbitals, made orthogonal by Löwdin's method, and our own script averages over energy, so counts and shares are approximate.", "A shell's centre is the mean energy of the middle 80% of its filled states, over all its element's atoms, and its marks are the means around their 10% and 90% points. Its count includes its share of the bonds, so a formally empty shell has one too.", "What a shell has below the lowest energy that is counted, as in the 2s bands of N, O and F, is left out, so its count can be short.", "Energies are from the Fermi level, and states are counted down to −12 eV, or −17 for Bi 6s. A shell may have gaps between its marks, so its centre is a mean and needn't be a level. Weight in a distant band can pull a mark far out, and the centre too.", "The U lowers the filled states of the shell that it acts on and raises the empty ones, so these figures depend on its size.", "Densities of states are of both spins, and are converged to about 5%, except beside narrow peaks and in dips. Those at the Fermi level are averaged over about 0.1 eV, so beside a steep edge they take in its tail.", "The rest of the states lies in shells that aren't named, such as most elements' outer s, or in no orbital, as between the atoms. Most metals' empty p shells aren't projected on, so their neighbours' counts and shares take in part of that weight.", "The empty d shell of Sr is projected on for the shares, and not for the counts.", "The d shell of Sr is wide enough to take in part of the neighbours' states, so its weight at the Fermi level can be too high.", "These states are calculated without spin–orbit coupling, which would split Bi 6p.", "The remaining notes are on the crystal's structure and ground state.", "r²SCAN+U can choose the wrong magnetic order, or give one to a crystal that really has none."], "caution": "The crystal's structure or ground state is in some doubt; see the notes after the results.", "values": {"filled_shells": {"Bi 6s": {"electrons_per_atom": 0.9, "centre_eV": -9.92, "lower_mark_eV": -10.3, "upper_mark_eV": -5.3}, "Bi 6p": {"electrons_per_atom": 1.1, "centre_eV": -5.24, "lower_mark_eV": -7.0, "upper_mark_eV": -2.4}, "Fe 3d": {"electrons_per_atom": 5.6, "centre_eV": -6.32, "lower_mark_eV": -7.5, "upper_mark_eV": -2.6}, "O 2p": {"electrons_per_atom": 5.2, "centre_eV": -2.87, "lower_mark_eV": -5.8, "upper_mark_eV": -1.3}}, "states_at_the_fermi_level_per_eV_per_atom": 0.065, "mean_states_per_eV_per_atom_in_ranges_from_the_fermi_level": {"−1.5 to 0 eV": 0.33, "−0.3 to 0 eV": 0.062, "0 to 0.3 eV": 0.086, "0 to 1.5 eV": 0.068}, "shares_at_the_fermi_level_percent": {"O 2p": 69, "Fe 3d": 22, "Bi 6s": 3, "Bi 6p": 1, "the rest": 5}, "states_at_the_fermi_level_per_eV_per_atom_of_its_element": {"Sr 4d": 0.001, "Bi 6s": 0.025, "Bi 6p": 0.01, "Fe 3d": 0.11, "O 2p": 0.075}}, "structure": {"cell": {"a": 5.624, "c": 6.947}, "sites": [["Sr", "1a", 0, 0, 0], ["Sr", "2d", "1/3", "2/3", 0.3163], ["Bi", "1b", 0, 0, 0.5], ["Fe", "2d", "1/3", "2/3", 0.8438], ["O", "3e", 0.5, 0, 0], ["O", "6i", 0.1711, 0.8289, 0.676]], "relaxed_in": "r²SCAN+U (U = 2.5 eV on Fe)", "starting_structure": "a calculated one from the Alexandria database"}, "ground_state": {"method": "r²SCAN+U", "program": "our DFT code", "energy_above_hull_meV_per_atom": 37, "magnetic_order": "antiferromagnetic"}, "notes_on_the_results": {"notes": ["Within 1.5 eV of the Fermi level the density of states, per eV and atom and averaged over about 0.1 eV, is highest (1.01) at the lower end of that range. Unaveraged, it is under 0.002, as in a gap or a very light band, from about +0.51 to +1.26 eV.", "The remaining notes are on the crystal's structure and ground state.", "The Fe ions lie on a symmetry axis and, by a rough count from the net moment, may have their d level partly filled, and no run started from a Jahn–Teller distortion that alternates from ion to ion. So r²SCAN+U could have missed a gap that needs such a distortion, or an order of the orbitals or charges.", "The electrons with a U may settle in several states, and this is the lowest that a search found in this cell.", "The ground state's Fermi level lies about 0.5 eV below a gap of about 0.8 eV, with 2 holes between them for every 30 atoms.", "The crystal comes out as a metal with its U, which suits insulators: a U favours moments, and an order of charges or orbitals that would open a gap can be missed."]}, "run_times": {"this_property": ["Our DFT code, r²SCAN+U single point with density of states, 2 runs (30 atoms, 147 k-points, 980-point k-mesh for the density of states, spin-polarised): 56 to 69 s each on 16 vCPUs (AMD EPYC).", "Of these, the runs added for the analysis of the shells (methods run: r²SCAN+U) used 15 vCPU-minutes.", "Of these, the runs added for the analysis of the Fermi level (methods run: r²SCAN+U) used 18 vCPU-minutes.", "A calculation may also rest on runs that weren't added for it."]}}